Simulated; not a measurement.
{"formula": "TiCl2F", "space_group": "Immm", "property": "band gap", "method": {"name": "HSE06, without phonons or spin–orbit coupling", "program": "dft", "known_error": "In our tests on 44 magnetic insulators of 3d metals, HSE06 missed the measured gap, mostly an edge of absorption, by 0.7 eV on average, and was usually too wide."}, "notes": ["Whether the gap is direct is judged in the zone of the magnetic cell, which is twice as large as the crystal's primitive cell and folds its bands.", "Excitations within a partly filled d shell can absorb light far below this gap.", "The remaining notes are on the crystal's structure and ground state.", "r²SCAN+U+rVV10 can choose the wrong magnetic order, or give one to a crystal that really has none.", "A U can give moments to a compound with one d electron that really has none, as it does the metal SrVO₃, and VO₂, whose ions really pair."], "values": {"band_gap_eV": 2.64, "gap_type": "indirect", "least_direct_gap_eV": 2.9, "sizes_of_the_largest_moments_within_atomic_spheres_μB": {"Ti": 0.68}}, "structure": {"cell": {"a": 3.526, "b": 3.894, "c": 11.808}, "sites": [["Ti", "2a", 0, 0, 0], ["Cl", "4j", 0.5, 0, 0.1425], ["F", "2d", 0.5, 0, 0.5]], "relaxed_in": "r²SCAN+U+rVV10 (U = 1.4 eV on Ti)", "starting_structure": "a calculated one, made by putting other elements into a structure from the Materials Project or the Crystallography Open Database and relaxing it with the learned potential PET-OMat"}, "ground_state": {"method": "r²SCAN+U+rVV10", "program": "dft", "energy_above_hull_meV_per_atom": 0, "band_gap_eV": 1.69, "magnetic_order": "antiferromagnetic"}, "run_times": {"this_property": ["HSE06 single point with band energies (8 atoms, 48 k-points, bands at 2 k-points, spin-polarised): 11 s on 16 vCPUs (AMD EPYC)."]}}